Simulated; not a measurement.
{"formula": "TaV4B6", "space_group": "Cmmm", "property": "orbital make-up of the electronic states", "method": {"name": "r²SCAN, with Löwdin's projections of the states", "program": "our DFT code", "known_error": "In our tests on 61 crystals, our DFT code and VASP agreed within 0.05 eV on a centre and 1 point on a share nine times in ten, but another choice of orbitals often changes a share by 10 to 60% of itself, and typically moves a centre by 0.1 eV, or by 0.3 for an early metal's d and 0.7 for a metal's p."}, "notes": ["Our DFT code projects the states on free atoms' orbitals, made orthogonal by Löwdin's method, and our own script averages over energy, so counts and shares are approximate.", "A shell's centre is the mean energy of the middle 80% of its filled states, over all its element's atoms, and its marks are the means around their 10% and 90% points. Its count includes its share of the bonds, so a formally empty shell has one too.", "Energies are from the Fermi level, and states are counted down to −17 eV. A shell may have gaps between its marks, so its centre is a mean and needn't be a level. Weight in a distant band can pull a mark far out, and the centre too.", "Densities of states are of both spins, and are converged to about 5%, except beside narrow peaks and in dips. Those at the Fermi level are averaged over about 0.1 eV, so beside a steep edge they take in its tail.", "The rest of the states lies in shells that aren't named, such as most elements' outer s, or in no orbital, as between the atoms. Most metals' empty p shells aren't projected on, so their neighbours' counts and shares take in part of that weight.", "These states are calculated without spin–orbit coupling, which would split Ta 5d."], "structure": {"cell": {"a": 3.006, "b": 21.34, "c": 3.106}, "sites": [["Ta", "2a", 0, 0, 0], ["V", "4i", 0, 0.3815, 0], ["V", "4j", 0, 0.1957, 0.5], ["B", "4i", 0, 0.2737, 0], ["B", "4j", 0, 0.0883, 0.5], ["B", "4j", 0, 0.4563, 0.5]], "relaxed_in": "r²SCAN", "starting_structure": "a calculated one from the Open Quantum Materials Database"}, "values": {"filled_shells": {"Ta 5d": {"electrons_per_atom": 4.0, "centre_eV": -4.92, "lower_mark_eV": -10.6, "upper_mark_eV": -1.4}, "V 3d": {"electrons_per_atom": 3.9, "centre_eV": -2.64, "lower_mark_eV": -6.0, "upper_mark_eV": -0.7}, "B 2p": {"electrons_per_atom": 2.6, "centre_eV": -5.21, "lower_mark_eV": -9.9, "upper_mark_eV": -2.6}}, "states_at_the_fermi_level_per_eV_per_atom": 0.32, "mean_states_per_eV_per_atom_in_ranges_from_the_fermi_level": {"−1.5 to 0 eV": 0.29, "−0.3 to 0 eV": 0.29, "0 to 0.3 eV": 0.38, "0 to 1.5 eV": 0.53}, "shares_at_the_fermi_level_percent": {"V 3d": 80, "Ta 5d": 10, "B 2p": 9, "the rest": 2}, "states_at_the_fermi_level_per_eV_per_atom_of_its_element": {"Ta 5d": 0.35, "V 3d": 0.7, "B 2p": 0.051}}, "ground_state": {"method": "r²SCAN", "program": "our DFT code", "energy_above_hull_meV_per_atom": 18, "magnetic_order": "none"}, "notes_on_the_results": {"notes": ["Within 1.5 eV of the Fermi level the density of states, per eV and atom and averaged over about 0.1 eV, is highest (0.99) at the upper end of that range. Within 1.5 eV of the Fermi level it is lowest (0.18) at −0.60 eV."]}, "run_times": {"this_property": ["Our DFT code, r²SCAN single point with density of states (11 atoms, 1,584 k-points, 10,164-point k-mesh for the density of states): 45 s on 16 vCPUs (AMD EPYC)."]}}